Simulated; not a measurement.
{"subject": "Segregation of Si in place of Al to the coincidence interface of Al-terminated θ-CuAl2(001) with O-terminated α-quartz SiO2(0001)", "series": ["Guests in place of Al at the coincidence interface of Al-terminated θ-CuAl2(001) with O-terminated α-quartz SiO2(0001), in which the guest changes", "Si in place of Al at the interfaces of CuAl2 (θ phase), in which the other material or the faces that meet changes"], "method": "Plane-wave PAW r²SCAN, at a cutoff of 540 eV, with no spin–orbit coupling, zero-point energy or entropy. The periodic cell has 175 sites and one guest for every 1.08 nm² of the interface, 8.5 Å from its images. Its size is fixed, and its second interface, whose atoms are held, is 12.2 Å away across the CuAl2. The learned potential PET-MAD proposed forms at the interface from 102 starts. r²SCAN relaxed 8 of those forms, mostly the likeliest to be lowest. The perfect crystal, in a cell of 96 sites, was searched likewise. Throughout, the perfect crystal included, the guest replaces one Al atom. It may prefer another sort of site, which isn't compared here. A guest beside a vacancy wasn't tried, and a large one may lie lower there. Nor was it tried on the sites of the SiO2 or inside that, where it may lie lower. Relaxations ran to 0.015 eV/Å, looser than the program's default, on 4 k-points with a Gaussian smearing of 0.25 eV. Each energy is a single point on 22 k-points, at a smearing of 0.15 eV, with a search for lower electronic states, extrapolated to no smearing. In those the program solves a few k-points and interpolates to the rest, which isn't its default, and the search's trials take a coarser mesh. The other cells' meshes are about as dense. The other methods are such single points on r²SCAN's lowest structures, scaled to their own volume of CuAl2: PBEsol (510 eV, lengths × 1.0011) and RPBE (510 eV, lengths × 1.0199). Neighbours are an element's atoms up to 1.25 times as far as its nearest. A Bader charge is left out where the program warned that the basins are ill-defined. A segregation energy is a form's energy less that of the guest's lowest form in the perfect crystal, so a negative one means that the interface binds it. Whether the guest would dissolve or precipitate isn't tested.", "known_errors": "In our tests on 6 cases at interfaces, twice the area moved the lowest segregation energy by 0.04 eV on average (8% of the mean size, and at most 0.11 eV), and the change in the work of separation by 0.07 eV on average (8% of the mean size, and at most 0.18 eV). Harder searches on other potentials found a form over 0.05 eV lower, in the bulk or at the interface, in none of 20 random cases, and on the faces in 4 of 20. None of those tests had a compound wire or SiO2. ", "lab_check": "Too few measurements could be compared to pass or fail our segregation energies at interfaces. Against the only one, a loosely measured enthalpy at Al's interface with Al₂O₃, r²SCAN bound the guest too weakly, by 57% of the measured size.", "clean_interface": {"method": "r²SCAN", "surface_cells_of_wire_and_partner": [3, 5], "angle_between_their_shortest_lattice_vectors_deg": 15.0, "wire_strain_percent": 0, "partner_principal_strains_percent": [3.5, -0.4], "wire_thickness_A": 12.2, "partner_thickness_A": 10.4, "wire_atoms_in_a_full_layer": 18, "wire_atoms_added_at_the_interface": 0, "wires_outer_layers": [{"atoms": 18, "spacing_from_the_partners_first_layer_A": 1.9}], "pairs_across_the_interface": {"Al-O": {"shortest_A": 1.76, "within_2.24_A": {"pairs_per_nm2": 16.7, "mean_A": 1.89}}, "Al-Si": {"shortest_A": 2.87}, "Cu-O": {"shortest_A": 3.07}, "Cu-Si": {"shortest_A": 4.09}}, "work_of_separation_J_m2": 5.77, "work_of_adhesion_against_a_perfect_face_J_m2": 5.77, "work_of_parting_one_layer_within_the_wire_J_m2": 2.42, "bonds_that_the_partners_bare_face_formed_A": {"O-O": [1.45, 1.6, 1.61, 1.61]}, "partner": "Every layer of it has distorted, by 0.38 to 1.07 Å.", "found_by": "learned potentials' searches over translations and the number of the wire's formula units, with the lowest forms relaxed in r²SCAN. The orientation and termination were chosen, and the interface was kept sharp."}, "in_the_perfect_crystal": [{"form": "in place of Al", "r²SCAN": {"site_without_the_guest": {"neighbours": "4 Cu at a mean 2.56 Å and 11 Al at a mean 3.04 Å", "Voronoi_volume_A3": 15.6}, "guest_to_neighbours_A": {"Cu": [2.51, 2.51, 2.51, 2.52], "Al": [2.57, 2.82, 2.82, 3.11, 3.11, 3.11, 3.11]}, "guest_Voronoi_volume_A3": 15.1, "largest_move_of_the_host_A": 0.14, "guest_Bader_charge_e": -0.69}}], "at_the_interface": [{"form": "in place of Al, 1.5 Å from the plane", "such_places_per_nm2": 0.93, "r²SCAN": {"site_without_the_guest": {"neighbours": "1 O at a mean 2.00 Å, 2 Cu at a mean 2.52 Å and 6 Al at a mean 2.96 Å", "Voronoi_volume_A3": 17.3}, "guest_off_that_site_A": 0.88, "guest_to_neighbours_A": {"Cu": [2.43, 2.43], "Al": [2.49, 2.62, 2.62, 2.69, 2.8]}, "guest_Voronoi_volume_A3": 18.8, "largest_move_of_the_host_A": 0.82, "guest_Bader_charge_e": -1.53}}, {"form": "in place of Al, 1.6 Å from the plane", "such_places_per_nm2": 0.93, "r²SCAN": {"site_without_the_guest": {"neighbours": "1 O at a mean 1.98 Å, 2 Cu at a mean 2.50 Å and 7 Al at a mean 2.93 Å", "Voronoi_volume_A3": 15.7}, "guest_off_that_site_A": 0.79, "guest_to_neighbours_A": {"Cu": [2.4, 2.42], "Al": [2.49, 2.62, 2.64, 2.66, 2.67, 2.71], "O": [3.25, 3.29, 3.62, 3.74, 3.97]}, "guest_Voronoi_volume_A3": 16.4, "largest_move_of_the_host_A": 0.6, "segregation_energy_eV": -0.33}}, {"form": "in place of Al, 3.5 Å from the plane", "such_places_per_nm2": 0.93, "r²SCAN": {"site_without_the_guest": {"neighbours": "4 Cu at a mean 2.51 Å and 9 Al at a mean 3.01 Å", "Voronoi_volume_A3": 15.8}, "guest_to_neighbours_A": {"Cu": [2.44, 2.45, 2.5, 2.5], "Al": [2.5, 2.7, 2.86, 2.92, 3.03, 3.06]}, "guest_Voronoi_volume_A3": 15.1, "largest_move_of_the_host_A": 0.21, "guest_Bader_charge_e": -0.79, "segregation_energy_eV": -0.15}}, {"form": "in place of Al, 3.5 Å from the plane", "such_places_per_nm2": 0.93, "r²SCAN": {"site_without_the_guest": {"neighbours": "4 Cu at a mean 2.58 Å and 10 Al at a mean 3.03 Å", "Voronoi_volume_A3": 16.2}, "guest_to_neighbours_A": {"Cu": [2.41, 2.42, 2.61, 2.79], "Al": [2.51, 2.64, 2.83, 3.07, 3.11, 3.11]}, "guest_Voronoi_volume_A3": 15.8, "largest_move_of_the_host_A": 0.17, "guest_Bader_charge_e": -0.8, "segregation_energy_eV": -0.08}}, {"form": "in place of Al, 3.6 Å from the plane", "such_places_per_nm2": 0.93, "r²SCAN": {"site_without_the_guest": {"neighbours": "4 Cu at a mean 2.55 Å and 10 Al at a mean 3.03 Å", "Voronoi_volume_A3": 16.0}, "guest_to_neighbours_A": {"Cu": [2.4, 2.4, 2.53, 2.74], "Al": [2.59, 2.75, 2.82, 2.88, 2.94, 3.11, 3.21]}, "guest_Voronoi_volume_A3": 15.5, "largest_move_of_the_host_A": 0.15, "segregation_energy_eV": -0.06}}, {"form": "in place of Al, 1.0 Å from the plane", "such_places_per_nm2": 0.93, "r²SCAN": {"site_without_the_guest": {"neighbours": "1 O at a mean 1.89 Å and 2 Cu at a mean 2.38 Å", "Voronoi_volume_A3": 17.2}, "guest_off_that_site_A": 0.51, "guest_to_neighbours_A": {"Cu": [2.35, 2.39], "Al": [2.56, 2.58, 2.6], "O": [3.1, 3.48, 3.52, 3.64, 3.67, 3.69, 3.72, 3.86]}, "guest_Voronoi_volume_A3": 18.3, "largest_move_of_the_host_A": 0.8, "guest_Bader_charge_e": -1.01, "segregation_energy_eV": -0.05}}, {"form": "in place of Al, 3.3 Å from the plane (the roomiest site)", "such_places_per_nm2": 0.93, "r²SCAN": {"site_without_the_guest": {"neighbours": "4 Cu at a mean 2.59 Å and 8 Al at a mean 3.07 Å", "Voronoi_volume_A3": 17.8}, "guest_to_neighbours_A": {"Cu": [2.46, 2.49, 2.59, 2.61], "Al": [2.58, 2.84, 3.02, 3.06, 3.15]}, "guest_Voronoi_volume_A3": 17.1, "largest_move_of_the_host_A": 0.49, "segregation_energy_eV": 0.0}}, {"form": "in place of Al, 1.2 Å from the plane (the tightest site)", "such_places_per_nm2": 0.93, "r²SCAN": {"site_without_the_guest": {"neighbours": "1 O at a mean 1.93 Å, 2 Cu at a mean 2.55 Å and 7 Al at a mean 2.74 Å", "Voronoi_volume_A3": 13.5}, "guest_off_that_site_A": 0.45, "guest_to_neighbours_A": {"Cu": [2.4, 2.55], "Al": [2.53, 2.53, 2.6, 2.65, 2.68, 2.8, 2.91], "O": [2.88, 3.16]}, "guest_Voronoi_volume_A3": 14.5, "largest_move_of_the_host_A": 0.58, "segregation_energy_eV": 0.05}}], "cohesion": {"method": "The cell is parted between its two materials by 13 Å of vacuum, with a dipole correction, and relaxed. The change in the work of separation is the guest's energy on the faces less that in its lowest form at the interface (Rice and Wang's measure), so a positive one strengthens it and a negative one embrittles it. This is ideal brittle parting, with no plasticity, and it matters only as far as the guest gathers there. r²SCAN relaxed 9 of the potential's forms on the faces. The two materials stay joined at the cell's second interface.", "lab_check": "This sort missed its lab check, of the sign of a guest's effect on adhesion. With the guest in the lowest form that counted on either face, r²SCAN (in some cases r²SCAN+rVV10) had the right sign in 12 of 13 cases where it lowers a measured adhesion, and in 6 of 11 where it raises one (3 of 11 before we found values on oxides' faces unsound, and stopped counting them). With the guest kept on the wire's face those were 9 of 13 and 9 of 11. Most of the measurements are loose, and a bare face can be far more reactive than a real one.", "doubts": ["The bare oxygen-rich face is far more reactive than a real one, and the lowest way of pairing its oxygens wasn't searched for.", "Some of these results are doubtful; see the notes after them."], "with_the_guest_on_the_face_of_the_wire": {"form": "in place of Al, 0.3 Å beneath the outermost plane of the face of CuAl2", "r²SCAN": {"site_without_the_guest": {"neighbours": "2 Cu at a mean 2.48 Å and 6 Al at a mean 2.93 Å"}, "guest_to_neighbours_A": {"Cu": [2.39, 2.41], "Al": [2.47, 2.66, 2.67, 2.69]}, "largest_move_of_the_host_A": 0.12, "change_in_work_function_eV": -0.01, "segregation_energy_eV": -0.28}}, "with_the_guest_on_the_face_of_the_other_material": "No value is given. That parting may be the easier one.", "notes_on_the_results": {"doubts": ["In r²SCAN, PBEsol and RPBE, on the faces, the cell without the guest is magnetic, and the guest can change its moments.", "The clean CuAl2 parts more easily within itself, so this isn't where the joint would break, and its own atoms may also gain by staying on the other face.", "So its faces are metastable, and the value of a guest that disturbs them is unsure by up to about 2.6 eV."]}}, "structure": {"about": "The lowest form at the interface, relaxed in r²SCAN, in Å, from the guest outwards. The interface is normal to z.", "cell": [[6.001, 6.001, 0.0], [-12.001, 6.001, 0.0], [0.117, 0.661, 22.618]], "atoms": "Si 0.00 0.00 0.00; Cu 0.73 2.16 -0.84; Cu -2.29 -0.65 -0.49; Al 0.19 -2.27 1.01; Al -0.36 -1.81 -1.85; Al 1.64 0.13 -2.04; Al -1.40 1.33 -1.88; Al 2.49 1.21 0.41; Al -0.66 3.40 0.52; O 1.71 -2.41 1.99; O -0.50 2.83 2.17; Cu -2.32 -0.74 -3.02; Cu 3.82 -0.58 -0.53; O -1.56 0.74 3.51; Cu 0.71 -3.78 -0.79; Al -3.69 0.72 1.13; Cu 0.70 2.25 -3.16; O 2.55 2.58 1.68; O -0.88 -3.47 1.98; Si -1.74 2.26 2.98; O -2.96 2.28 1.85; Al -0.26 0.16 -4.20; Al 2.73 -2.75 -1.93; Al 2.63 -3.39 0.62; O 2.31 -0.55 3.75; O -2.40 -1.74 3.40; Al -4.22 0.38 -1.71; Al -4.09 -2.00 0.49; Si 2.79 -1.99 3.16; Al -3.23 -2.80 -1.94; Al -0.11 4.37 -2.07; Cu 3.72 -0.72 -3.02; Si -1.98 -0.54 4.41; Si -2.28 -3.24 2.83; Cu 0.72 -3.72 -3.15; Al 1.66 -1.69 -4.33; Al -3.33 3.21 -1.90; O -4.44 0.30 2.70; Al -3.64 3.68 0.82; Al 4.69 1.35 -1.95; Al 2.76 1.36 -4.30; Al -1.32 -2.74 -4.33; O 4.21 -2.09 2.46; O -0.68 -1.07 5.22; Cu -2.15 4.97 -0.68; Al -3.31 1.28 -4.18; Al -1.37 3.19 -4.26; Al 5.43 0.98 0.78; Al 5.20 -1.89 1.02; O 3.61 1.68 4.01; Si 2.87 0.51 4.85; O -2.09 3.24 4.21; Cu -5.36 2.37 -0.34; Cu -2.33 -0.75 -5.45; O 2.78 -3.07 4.36; Cu 0.72 2.30 -5.53; Al -6.09 -0.01 0.26; O 1.71 1.15 5.78; Al 5.77 -1.62 -1.78; O -3.16 -0.18 5.44; O 6.01 -0.32 1.93; Al -4.35 -1.67 -4.28; Cu -2.30 5.23 -3.09; Cu -5.37 2.27 -2.90; O -3.54 5.03 2.14; O 0.51 -3.45 5.54; O 0.00 3.14 5.77; Cu 3.64 -0.69 -5.47; Al -1.19 1.14 -6.44; Si -0.19 -2.20 6.28; Si -1.09 4.13 5.14; Cu 0.71 -3.69 -5.54; Si -5.93 0.38 3.25; Al 4.60 -2.81 -4.12; Si 1.85 -4.18 5.04; Al 1.61 0.29 -6.66; Al 2.75 -4.73 -4.29; O 3.95 -0.27 5.76; Si 0.93 2.23 6.70; Al -0.40 -1.77 -6.92; Al 5.74 0.24 -4.27; O -6.93 0.22 1.96; O 0.85 -1.44 7.26; Al -4.38 4.35 -4.22; O -4.41 2.16 5.71; Si -3.83 0.86 6.49; Al -6.31 0.23 -4.25; O -6.29 1.79 3.95; O -6.29 -0.77 4.32; O -1.45 -2.87 7.01; Al -7.41 1.26 -1.76; Al 2.67 -2.64 -6.80; Al -3.22 3.08 -6.39; Al -0.26 4.31 -6.49; Si 7.16 -0.60 3.07; Cu -5.32 2.25 -5.34; O -0.07 1.51 7.76; Al -4.32 0.27 -6.67; Al -3.39 -2.66 -6.69; Si -5.61 2.88 4.91; Al 7.81 0.23 -1.78; Cu -2.36 5.28 -5.61; O -2.70 1.38 7.51; Al 4.62 1.41 -6.51; O -2.03 4.80 6.25; O 6.90 -1.87 4.00; Si 4.53 -1.41 6.75; O 2.64 -4.91 6.23; O 1.98 3.18 7.49; Cu -2.38 -0.67 -8.01; O 5.34 -2.55 5.96; O 7.42 0.72 3.92; O 3.35 -2.21 7.51; Al -8.58 0.34 1.24; Cu -0.18 0.40 -8.68; Al 5.61 -1.79 -6.43; Si 2.04 -1.70 8.33; Si -1.50 1.81 8.47; Cu 3.75 -0.39 -7.95; O -5.01 0.06 7.28; Cu 0.68 -3.84 -8.03; Si -2.56 -2.76 8.17; Al -2.33 1.84 -8.53; Al 1.64 -1.24 -8.95; Al 4.58 -4.58 -6.55; Cu 2.02 1.55 -8.90; O -2.23 -1.36 8.91; Cu -1.91 -3.28 -8.53; O 2.55 -0.37 9.04; O 5.55 -0.62 7.72; Cu -2.04 4.27 -8.36; O -1.63 3.34 8.95; Si -2.67 5.97 7.16; Cu -5.34 2.28 -7.81; O 1.44 -2.75 9.38; Al -0.10 2.82 -9.50; Al 7.55 0.20 -6.61; O -1.58 0.98 9.91; O 3.57 2.04 9.22; Cu -4.14 0.70 -9.41; O -3.82 5.31 8.08; Si -5.97 0.39 8.56; Al -0.32 -2.59 -10.13; Si 2.80 0.87 10.05; Si -2.02 -0.59 10.31; Al -3.72 -1.90 -9.69; Al -6.05 -0.45 -8.76; Al 2.45 -3.75 -9.72; O 1.37 1.33 10.54; O -5.27 1.69 9.20; Cu 3.84 -1.76 -9.95; Al 6.08 -1.37 -8.95; O -7.49 0.64 8.04; Si 6.74 -0.60 8.80; Al 4.52 0.84 -10.12; Si -1.12 4.17 10.26; Si 1.09 -3.92 10.43; O -0.62 -0.75 11.17; Al -0.21 0.52 -11.20; O -6.02 -0.78 9.67; Al -3.54 3.57 -10.31; Al 5.07 -3.87 -9.57; O -0.56 2.45 -11.30; O 6.66 0.78 9.63; O -3.26 -0.80 11.25; O 3.83 0.52 11.24; O 6.49 -1.80 9.83; O -0.32 -4.14 -11.24; Si -5.36 2.72 10.45; Cu 8.09 -0.14 -8.95; O -4.16 2.12 -11.21; O -2.33 4.93 11.02; O 2.22 -4.75 -11.20; Cu -7.93 -0.06 -10.35; O -6.75 1.62 -11.28"}, "run_times": ["relaxations with the learned potential PET-MAD, which propose the guest's sites, 3 runs (96 to 175 atoms): 100 to 656 s each on 16 vCPUs (AMD EPYC, Intel Xeon).", "r²SCAN relaxation, 16 runs (96 to 175 atoms): 90 to 1,309 s each on 8 vCPUs (AMD EPYC, Intel Xeon).", "r²SCAN single point, with a search for lower electronic states, in the DFT code, 2 runs (96 atoms): 303 to 952 s each on 8 vCPUs (AMD EPYC, Intel Xeon).", "PBEsol stresses of the perfect crystal, for its lattice, in the DFT code (6 atoms): 51 s on 16 vCPUs (AMD EPYC).", "PBEsol single point, with a search for lower electronic states, in the DFT code, 2 runs (96 atoms): 140 to 676 s each on 8 vCPUs (AMD EPYC, Intel Xeon).", "RPBE stresses of the perfect crystal, for its lattice, in the DFT code (6 atoms): 49 s on 16 vCPUs (AMD EPYC).", "RPBE single point, with a search for lower electronic states, in the DFT code, 2 runs (96 atoms): 136 to 358 s each on 8 vCPUs (AMD EPYC, Intel Xeon).", "r²SCAN single point, with a search for lower electronic states, in the DFT code, 5 runs (175 atoms): 40 to 96 s each on one H100.", "r²SCAN single point, with a search for lower electronic states, in the DFT code, 8 runs (175 atoms): 556 to 1,483 s each on 16 vCPUs (AMD EPYC, Intel Xeon).", "PBEsol single point, with a search for lower electronic states, in the DFT code, 3 runs (175 atoms): 29 to 71 s each on one H100.", "PBEsol single point, with a search for lower electronic states, in the DFT code, 2 runs (175 atoms): 20 to 58 s each on one H200.", "RPBE single point, with a search for lower electronic states, in the DFT code, 4 runs (175 atoms): 22 to 66 s each on one H100.", "r²SCAN relaxation (175 atoms): 36 s on one H200.", "r²SCAN relaxation, 10 runs (175 atoms): 28 to 50 s each on one H100.", "RPBE single point, with a search for lower electronic states, in the DFT code (175 atoms): 57 s on one H200."]}